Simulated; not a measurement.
{"formula": "Ag2HfTeO6", "space_group": "R3", "property": "Seebeck coefficient against doping and temperature", "of": {"carriers": "electrons"}, "method": {"name": "Boltzmann equation at a constant relaxation time, on r²SCAN's bands with spin–orbit coupling", "program": "The DFT code and BoltzTraP2 26.3.1", "known_error": "In our only tests with gaps over 1 eV in r²SCAN, on three oxides and TiCoSb, whose gaps reach 2.2 eV, it fell short of all 14 measured coefficients, typically by a third."}, "notes": ["BoltzTraP2 interpolated the bands from 186 k-points that symmetry leaves distinct, and misses further points near the edges by about 1 meV.", "Each mass is that of one parabolic band with as many electrons and the same conductivity or Seebeck coefficient. Those are of the electrons alone, and count the undoped crystal's own among them.", "The values without an axis are for grains of all orientations side by side.", "While one sign of carrier conducts, the coefficient depends on how the relaxation time changes with energy, and not on its length. The second set of values has scattering in proportion to the density of states, which in doped crystals missed measurements by more, nearly always falling short, and sometimes had the wrong sign.", "The highest power factor is sought among the dopings of 10¹⁷ to 10²¹ per cm³ that give the coefficient the carriers' own sign, and leave the Fermi level within 0.5 eV of the gap.", "Doping only moves the Fermi level in the static crystal's bands, which is crude at 10²¹ per cm³. Phonon drag and polarons are left out, and whether the crystal can be so doped or so heated isn't calculated.", "The remaining notes are on the crystal's structure and ground state.", "r²SCAN puts Cu's and Ag's filled d levels too high, so such a compound's gap is typically 0.8 to 1.5 eV too narrow, and can close."], "caution": "Some of these results are doubtful; see the notes after them.", "values": {"net_doping_per_cm3": [1e+18, 1e+19, 1e+20, 1e+21], "seebeck_coefficient_microvolt_per_K": {"300 K": [-365, -178, -53, null], "600 K": [-456, -262, -100, null], "900 K": [-501, -315, -139, null]}, "seebeck_coefficient_with_scattering_by_density_of_states_microvolt_per_K": {"300 K": [-314, -136, -30, null], "600 K": [-404, -213, -62, null], "900 K": [-451, -261, -92, null]}, "seebeck_coefficient_by_axis_microvolt_per_K": {"a": {"300 K": [-365, -179, -53, null], "600 K": [-456, -263, -101, null], "900 K": [-505, -316, -140, null]}, "c": {"300 K": [-364, -177, -51, null], "600 K": [-454, -260, -97, null], "900 K": [-492, -311, -134, null]}}, "conductivity_over_relaxation_time_1e18_per_ohm_m_s": {"300 K": [0.075, 0.74, 6.8, null], "600 K": [0.072, 0.71, 6.6, null], "900 K": [0.073, 0.68, 6.4, null]}, "conductivity_over_relaxation_time_by_axis_1e18_per_ohm_m_s": {"a": {"300 K": [0.081, 0.8, 7.4, null], "600 K": [0.078, 0.77, 7.2, null], "900 K": [0.079, 0.74, 7.0, null]}, "c": {"300 K": [0.063, 0.62, 5.5, null], "600 K": [0.059, 0.59, 5.4, null], "900 K": [0.06, 0.56, 5.1, null]}}, "undoped_seebeck_coefficient_microvolt_per_K": {"900 K": -553}, "undoped_seebeck_coefficient_with_scattering_by_density_of_states_microvolt_per_K": {"900 K": -573}, "undoped_seebeck_coefficient_by_axis_microvolt_per_K": {"a": {"900 K": -592}, "c": {"900 K": -460}}, "undoped_conductivity_over_relaxation_time_1e18_per_ohm_m_s": {"900 K": 0.018}, "undoped_conductivity_over_relaxation_time_by_axis_1e18_per_ohm_m_s": {"a": {"900 K": 0.019}, "c": {"900 K": 0.016}}, "undoped_carriers_of_each_sign_per_cm3": {"900 K": 2.5e+17}, "fermi_level_above_the_conduction_band_bottom_eV": {"300 K": [-0.04, 0.03, 0.2, null], "600 K": [-0.14, -0.01, 0.19, null], "900 K": [-0.26, -0.08, 0.17, null]}, "conductivity_mass_in_electron_masses": {"300 K": [0.38, 0.38, 0.42, null], "600 K": [0.39, 0.4, 0.43, null], "900 K": [0.41, 0.41, 0.44, null]}, "seebeck_mass_in_electron_masses": {"300 K": [0.37, 0.37, 0.38, null], "600 K": [0.37, 0.37, 0.39, null], "900 K": [0.38, 0.38, 0.39, null]}, "highest_power_factor_over_relaxation_time_1e10_W_per_m_K2_s": {"300 K": 2.5, "600 K": 6.9, "900 K": 12}, "doping_at_that_power_factor_per_cm3": {"300 K": 2e+19, "600 K": 6e+19, "900 K": 1e+20}, "seebeck_coefficient_at_that_power_factor_microvolt_per_K": {"300 K": -133, "600 K": -134, "900 K": -136}, "gap_of_these_bands_eV": 1.14}, "structure": {"cell": {"a": 5.444, "c": 16.259}, "sites": [["Ag", "3a", 0, 0, 0], ["Ag", "3a", 0, 0, 0.2729], ["Hf", "3a", 0, 0, 0.4749], ["Te", "3a", 0, 0, 0.7951], ["O", "9b", 0.0625, 0.6991, 0.5335], ["O", "9b", 0.0658, 0.344, 0.398]], "relaxed_in": "r²SCAN", "starting_structure": "a calculated one, made by putting other elements into a structure from the Materials Project or the Crystallography Open Database and relaxing it with the learned potential PET-OMat"}, "ground_state": {"method": "r²SCAN", "program": "dft", "energy_above_hull_meV_per_atom": 42, "magnetic_order": "none"}, "notes_on_the_results": {"notes": ["The bands have a gap of 1.14 eV, against a gap of 1.18 eV without spin–orbit coupling.", "Within 0.3 eV of their bottom, the conduction bands have minima at Γ (one valley).", "The undoped values hang on the gap, and the coefficient above all on the assumption that electrons and holes have the same relaxation time. At 300 and 600 K the gap is too wide for the sums to give them.", "A null Seebeck coefficient at one doping is where the Fermi level would lie over 0.5 eV beyond the gap, which wasn't calculated."]}, "run_times": {"this_property": ["r²SCAN+SOC single point with band energies, 3 runs (10 atoms, 81 k-points): from 17 s (bands at 56 k-points) to 24 s (bands at 138 k-points) on 16 vCPUs, summing to 63 s.", "BoltzTraP2, band interpolation and Boltzmann transport (10 atoms, 16 bands, 186 irreducible k-points): 11 s on 4 vCPUs (Intel Xeon).", "BoltzTraP2, band interpolation and search for valleys (10 atoms, 16 bands, 186 irreducible k-points): 3 s on 4 vCPUs (Intel Xeon).", "Together these used 18 vCPU-minutes."]}}